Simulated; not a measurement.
{"formula": "Ca2CoNb2O8", "space_group": "C2/c", "property": "magnetic ordering temperature, exchange couplings and magnons", "method": {"name": "r²SCAN+U (U = 2.3 eV on Co) fit to collinear orders' energies, with a classical Monte Carlo", "program": "The DFT code and UppASD 6.0.2", "known_error": "On oxides and fluorides with a U it was mostly too low, and came within a quarter of the measured ordering temperature for 7 of 9 in our first test but only 1 of 11 in a second, where it gave 0.1 to 2 times the measured one, and it was far too high for a ferromagnetic iodide."}, "notes": ["These values belong to the calculated collinear order, which may well not be the real one, and another order would have others.", "The couplings are from the energies of collinear orders, with the relaxed crystal held. 13 runs were made, in cells of up to 52 atoms. The k-meshes have 16 to 36 points.", "The Curie–Weiss temperature is much rougher than an ordering temperature, and can have the wrong sign where couplings compete.", "A coupling's neighbours are the number of such pairs that an atom of its first site has, on average.", "With the same couplings, quantum spins S would have mean-field and Curie–Weiss temperatures (S + 1)/S times as large as these classical ones.", "With a U the couplings and magnons may still be too strong. Classical spins order too low, which can hide that in the temperature.", "The remaining notes are on the crystal's structure and ground state.", "In our tests on oxides, the gap in r²SCAN with a U missed measured ones by 0.5 eV on average, and was about as often too wide as too narrow.", "r²SCAN+U can choose the wrong magnetic order, or give one to a crystal that really has none."], "caution": "Some of these results are doubtful; see the notes after them.", "values": {"curie_temperature_K": 0.76, "mean_field_temperature_K": 8.9, "curie_weiss_temperature_K": 8.9, "model_keeps_the_order": true, "magnon_bandwidth_meV": 3.7, "mean_spins_with_what_they_induce_μB": {"Co": 3.0}, "chief_couplings": [{"pair": "Co–Co", "distance_Å": 3.21, "neighbours": 2, "J_meV": 1.39}, {"pair": "Co–Co", "distance_Å": 5.27, "neighbours": 2, "J_meV": 0.02}, {"pair": "Co–Co", "distance_Å": 5.45, "neighbours": 2, "J_meV": -0.26}, {"pair": "Co–Co", "distance_Å": 6.21, "neighbours": 2, "J_meV": 0.01}]}, "structure": {"cell": {"a": 18.774, "b": 6.208, "c": 5.448, "beta": 91.2}, "sites": [["Ca", "8f", 0.2082, 0.1914, 0.244], ["Co", "4e", 0, 0.1366, 0.25], ["Nb", "8f", 0.1101, 0.3436, 0.7612], ["O", "8f", 0.0557, 0.1449, 0.5868], ["O", "8f", 0.0694, 0.372, 0.0966], ["O", "8f", 0.1826, 0.4437, 0.518], ["O", "8f", 0.1827, 0.1442, 0.8466]], "relaxed_in": "r²SCAN+U (U = 2.3 eV on Co)", "starting_structure": "a calculated one from the Materials Project"}, "ground_state": {"method": "r²SCAN+U", "program": "dft", "energy_above_hull_meV_per_atom": 99, "magnetic_order": "ferromagnetic", "kind_of_order_is_decided_in_this_method": false}, "notes_on_the_results": {"notes": ["They are fitted to E = −Σ J e·e over pairs of unit vectors, so a positive J favours parallel spins. There are 5 couplings, out to 9.8 Å, which take in those of longer bonds. Of the couplings, 1 is too small to tell from none, and taken as none. The fit misses the energies by 0.00 meV per spin, where those energies span 2.8 meV per spin.", "All of one atom's couplings add up to: Co +2.30 meV.", "In the model this order is stable against every small turn, so no spiral, canting or other order lies lower.", "In one direction its order has next to no stiffness, since its layers or chains are hardly coupled or since couplings cancel, and a lone layer or chain of such spins never quite orders. So the Monte Carlo's figure is only an estimate: the temperature at which the order spreads across the finite sample that was simulated, or across one of its layers. Whether and where the real crystal orders would depend on its anisotropy and on quantum fluctuations, which are left out.", "The magnons are from linear spin-wave theory without anisotropy, and some spins twist almost freely, at least in one direction, so no stiffness is given for the long waves.", "The remaining notes are on the crystal's structure and ground state.", "The magnetic order is undecided, since the lowest states are too close to rank with confidence."]}, "run_times": {"this_property": ["r²SCAN+U single point, 13 runs (spin-polarised): from 14 s (26 atoms, 36 k-points) to 60 s (52 atoms, 18 k-points) on 16 vCPUs, summing to 6.4 min.", "UppASD, classical Heisenberg Monte Carlo temperature scan with the model's ground state and spin waves (2 spins and 8 couplings per cell, supercells of some thousands of spins): 45 s on 16 vCPUs (AMD EPYC).", "Together these used 1.9 vCPU-hours."]}}